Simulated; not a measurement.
{"formula": "Bi3IrO7", "space_group": "Cmcm", "property": "vacancy", "of": {"defect": "Bi vacancy", "charge": 0}, "method": {"name": "r²SCAN supercell, relaxed in a fixed cell", "program": "dft", "known_error": "In 25 pure metals the vacancy's energy was 0.3 eV from the measured one on average and up to 1.1 eV off; no alloy or metallic compound was checked, and of magnetic compounds only two oxides, whose O vacancies were 0.3 and 0.9 eV too high."}, "notes": ["An element's sites are numbered in the order in which the structure lists them.", "The values leave out spin–orbit coupling.", "The remaining notes are on the crystal's structure and ground state.", "Without a U, r²SCAN can turn an insulating oxide or halide with moments into a metal.", "r²SCAN can give a metal moments that are too large, or that the real one lacks, and can choose the wrong order."], "caution": "The crystal's structure or ground state is in some doubt; see the notes after the results.", "structure": {"cell": {"a": 7.701, "b": 10.678, "c": 7.5}, "sites": [["Bi", "4a", 0, 0, 0], ["Bi", "8g", 0.2352, 0.2634, 0.25], ["Ir", "4b", 0, 0.5, 0], ["O", "4c", 0, 0.137, 0.25], ["O", "4c", 0, 0.4407, 0.25], ["O", "4c", 0, 0.8629, 0.25], ["O", "16h", 0.1918, 0.3781, 0.5308]], "relaxed_in": "r²SCAN", "starting_structure": "a calculated one from the Alexandria database"}, "values": {"formation_energy_with_its_atom_put_in_its_element_eV": null, "element_as": null, "change_of_net_moment_muB": null}, "ground_state": {"method": "r²SCAN", "program": "dft", "energy_above_hull_meV_per_atom": 32, "magnetic_order": "ferromagnetic", "kind_of_order_is_decided_in_this_method": false}, "notes_on_the_results": {"notes": ["Its energy isn't settled. The crystal itself has a lower form, into which the defect lets it relax. With the atom put back, the supercell of 66 atoms relaxes to 3 meV per atom under the crystal, or 0.22 eV in all. There Bi has moved furthest, by 0.30 Å, and to within 0.1 Å the space group is C2/c. In a metal, so small a gain may come from the sampling of k-points. It changes the moments of atoms over 5.1 Å away by up to 0.6 μB, so the supercell has left the crystal's magnetic state. In a supercell of 66 atoms that repeats every 10.0 Å, the calculation gave 2.65 eV for the vacancy on Bi1, against rhombohedral Bi (space group R-3m). The vacancy is set against the supercell relaxed without it, which lies 0.22 eV under the undistorted crystal. The cell's net moment changed by −1.54 μB. A lone vacancy's energy in this crystal may be very different, so nothing here counts as a value. A learned potential (PET-OMat) gave DFT its first guess.", "The remaining notes are on the crystal's structure and ground state.", "The crystal lies 32 meV per atom above another structure of this formula, one built by analogy with a form of Bi₃SbO₇, in space group P-1.", "The magnetic order is undecided, since the lowest states are too close to rank with confidence.", "Spin–orbit coupling takes the ground state's largest spin moment from 0.29 to 0.20 μB."]}, "run_times": {"this_property": ["The learned potential PET-OMat, relaxations of a supercell with a vacancy (65 atoms, 2 defect positions): 2.3 min on 16 vCPUs (AMD EPYC).", "r²SCAN relaxation in a fixed cell, 5 runs (18 k-points, spin-polarised): from 99 s (66 atoms, 6 steps) to 4.0 min (65 atoms, 7 steps) on 16 vCPUs (AMD EPYC), summing to 14 min.", "r²SCAN single point (22 atoms, 540 k-points, spin-polarised): 3.2 min on 16 vCPUs (AMD EPYC).", "r²SCAN single point (22 atoms, 54 k-points, spin-polarised): 29 s on 4 vCPUs (Intel Xeon Gold 6455B).", "r²SCAN single point, 4 runs (spin-polarised): from 46 s (65 atoms, 18 k-points) to 9.9 min (66 atoms, 180 k-points) on 16 vCPUs (AMD EPYC), summing to 19 min.", "Together these used 10 vCPU-hours.", "Its runs, timed or not, include those on the perfect crystal, but not any shared ones behind its element's energy."]}}